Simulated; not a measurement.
{"formula": "BaGaSn3", "space_group": "I4mm", "property": "Mössbauer parameters", "of": {"nucleus": "119Sn"}, "method": {"name": "r²SCAN", "program": "dft", "known_error": "In our tests its isomer shifts missed 27 measured ones by 0.12 mm/s on average, and its splittings were typically a quarter off, and too large for tin(II)."}, "notes": ["The parameters are for atoms at rest. Velocities are for the γ ray of 23.87 keV. The splitting has the sign of eQVzz, for the excited level's tabulated quadrupole moment Q of −132 mb (Stone, IAEA, INDC(NDS)-0833, 2021). A site's number counts its element's sites in the structure's order.", "The isomer shift is against CaSnO₃ or SnO₂, from the density at the nucleus by a straight line that is fitted to the measured shifts of 27 sites. How well it ranks similar crystals hasn't been tested.", "Spin–orbit coupling is left out, which can move the gradients at and beside Sn. In our tests it moved some heavy elements' by next to nothing, and Bi's in Bi₂Se₃ by over half.", "The remaining notes are on the crystal's structure and ground state.", "r²SCAN puts grey tin, the reference for Sn, about 0.1 eV per atom too far below white tin, the metal (against the real difference in Mehl et al., arXiv:2010.07168). So a metal's formation energy can be about 0.1 eV too high for each Sn atom, as our fit to measured intermetallics also finds, with a wide scatter. That changes its energy above the hull only where elemental Sn is a competing phase."], "values": {"sites": {"Sn1": {"isomer_shift_mm_per_s": 2.09, "quadrupole_splitting_mm_per_s": 0.68, "Vzz_1e21_V_per_m2": -8.17, "asymmetry": 0.0, "Vzz_axis": "along c (towards a neighbouring Ga)"}, "Sn2": {"isomer_shift_mm_per_s": 2.43, "quadrupole_splitting_mm_per_s": 1.38, "Vzz_1e21_V_per_m2": -16.1, "asymmetry": 0.45, "Vzz_axis": "along c"}}, "mean_isomer_shift_mm_per_s": 2.32}, "structure": {"cell": {"a": 5.343, "c": 10.378}, "sites": [["Ba", "2a", 0, 0, 0], ["Ga", "2a", 0, 0, 0.3514], ["Sn", "2a", 0, 0, 0.6162], ["Sn", "4b", 0, 0.5, 0.2518]], "relaxed_in": "r²SCAN", "starting_structure": "a calculated one from the Alexandria database"}, "ground_state": {"method": "r²SCAN", "program": "dft", "energy_above_hull_meV_per_atom": 61, "magnetic_order": "none"}, "notes_on_the_results": {"notes": ["By Löwdin's projections, Sn1's valence shell holds 1.37 s and 2.62 p electrons, of which the p orbital along the axis of Vzz holds 0.93 electrons, and the two across it 0.85 each on average; Sn2's valence shell holds 1.45 s and 2.56 p electrons, of which the p orbital along the axis of Vzz holds 1.02 electrons, and the two across it 0.77 each on average. These counts move charge from anions to cations, so they compare only between sites with like neighbours, and to about 0.03 electron. In our tests such counts followed large changes of a gradient, but not always those of about 10%. In a few test crystals an s electron was worth about +3.6 mm/s of shift, and a p electron −0.4.", "The remaining notes are on the crystal's structure and ground state.", "The crystal's relaxation began in space group Cm with 5 atoms in the primitive cell, and ended within 0.03 Å of the higher symmetry of space group I4mm."]}, "run_times": {"this_property": ["r²SCAN single point with electric field gradients, 2 runs (5 atoms): 23 s (1,440 k-points) and 32 s (2,925 k-points) on 16 vCPUs.", "r²SCAN single point (5 atoms, 600 k-points): 28 s on 4 vCPUs (AMD EPYC).", "Together these used 17 vCPU-minutes."]}}